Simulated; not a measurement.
{"formula": "BaTi(BO3)2", "space_group": "R-3", "property": "lattice thermal conductivity", "of": {"temperature_K": 600}, "method": {"name": "the phonons' Boltzmann equation with three-phonon, four-phonon and isotope scattering, and wave-like tunnelling between branches, on forces from r²SCAN", "program": "The DFT code, phono3py 4.13 and FourPhonon 1.3, with our own scripts for the force constants", "known_error": "In our tests near 300 K, some in PBEsol, crystals that were too anharmonic for this method or had imaginary modes came out at 0.3 to 4 times the measured value."}, "notes": ["Wavevectors q are in the reciprocal axes of the conventional cell.", "The remaining notes are on the crystal's structure and ground state.", "The gap in r²SCAN is typically 20 to 30% too narrow, by our tests."], "caution": "Some of these results are doubtful; see the notes after them.", "values": {"conductivity_W_per_m_K": null}, "structure": {"cell": {"a": 5.039, "c": 16.418}, "sites": [["Ba", "3a", 0, 0, 0], ["Ti", "3b", 0, 0, 0.5], ["B", "6c", 0, 0, 0.2339], ["O", "18f", 0.0239, 0.4671, 0.9035]], "relaxed_in": "r²SCAN", "starting_structure": "a measured one from the Crystallography Open Database"}, "ground_state": {"method": "r²SCAN", "program": "dft", "energy_above_hull_meV_per_atom": 0, "magnetic_order": "none"}, "notes_on_the_results": {"notes": ["The conductivity isn't settled, since at 600 K the calculated widths of its phonons are on average 11.5% of their frequencies, and we trust this perturbation theory only up to 8%. Without four-phonon scattering, whose calculated rates are unsure once they are so high, the mean width would be 6.1%. The fitted force constants give no imaginary phonon.", "The solution itself came to 1.71 W/(m K), as a mean over directions. That and the figures below may be far off, and count as no values. In our tests, crystals that were too anharmonic mostly came out at 0.4 to 0.9 times their measured conductivities, but CuI at 4 times. The force constants were fitted to the forces in 142 randomly displaced supercells, with Born charges found by perturbation theory with r²SCAN.", "By direction, the solution came to 2.24 W/(m K) in the plane of a and b, and 0.66 along c.", "The heat capacity is 2.93 MJ/(m³ K). In displacements as large as classical thermal motion's, the cubic forces are 20% of the harmonic ones. The strongest bonds set that figure, which says little of a loosely held atom. Over all the modes, most of which carry little heat, the phonons' widths are on average 11.5% of their frequencies, and would be 6.1% without four-phonon scattering. Four-phonon collisions make 34% of the scattering of those that carry the heat.", "Half of the heat is carried by phonons below 183 cm⁻¹, and nine tenths below 442, in a spectrum that reaches 1402 and whose widest gap runs from 759 to 996. Half is carried by free paths of over 0.83 nm, in modes that hold 7.0% of the heat capacity. Half is carried by phonons that are faster than 3.1 km/s, and half by those that live longer than 0.25 ps. These medians follow whichever modes still carry the heat, so more scattering can raise them. Those figures are of the mean over directions. In the worst one, half of the heat is carried by modes that hold 1.2% of the heat capacity, and the carriers' velocities have a median component that way of 1.5 km/s, and their lifetimes a median of 0.31 ps. In the best, those are 4.0%, 2.6 km/s and 0.25 ps.", "By frequency, in steps of 100 cm⁻¹ from zero, the shares of the heat are 36, 19, 20, 12, 7, 0 and 2%, with 5% above 700. By branch, counted from the lowest at each wavevector, the first 6 carry 9, 12, 14, 3, 3 and 3%, and the other 24 together 57%.", "These are the 8 modes with the largest shares of the heat on this mesh of 1,089 wavevectors, each with its number of equivalent wavevectors, its frequency, speed and lifetime, and their joint share: branch 3 at q = (1/11, 0, 0), ×6, 55 cm⁻¹, 6.9 km/s, 4.0 ps, 7.0%; branch 2 at q = (1/11, 0, 0), ×6, 33 cm⁻¹, 4.2 km/s, 5.3 ps, 3.4%; branch 2 at q = (1/11, 0, 1/3), ×6, 32 cm⁻¹, 3.7 km/s, 4.5 ps, 2.0%; branch 3 at q = (1/11, 0, 1/3), ×6, 61 cm⁻¹, 5.9 km/s, 1.7 ps, 1.9%; branch 1 at q = (1/11, 0, 0), ×6, 17 cm⁻¹, 2.4 km/s, 6.3 ps, 1.4%; branch 3 at q = (0, 1/11, 1/3), ×6, 56 cm⁻¹, 5.6 km/s, 1.3 ps, 1.3%; branch 3 at q = (0, 0, 1/3), ×2, 30 cm⁻¹, 4.3 km/s, 5.4 ps, 1.3%; branch 2 at q = (0, 1/11, 1/3), ×6, 39 cm⁻¹, 4.1 km/s, 2.1 ps, 1.2%. The modes nearest Γ also stand for the longer waves that the mesh misses, so their shares, and those of the lowest frequencies, depend on the mesh. The four-phonon rates are sampled at random, so the lifetime and share of a mode that is scattered mostly that way can be far off.", "It would be 42% higher without four-phonon scattering, 1% higher with one isotope of each element, and 1% lower by relaxation times, which treat every collision as resisting the flow. Tunnelling between modes gives 45% of it, or 0.77 W/(m K), which is left out of the shares of the heat above. Our own correction for the longest sound waves, which phono3py's mesh samples poorly, gives 5% of the conductivity. In grains of 100 nm, whose walls scatter every phonon, it is 1.66 W/(m K), or 97% as much. Of the heat in those grains, tunnelling aside, half is carried below 192 cm⁻¹ and nine tenths below 448, and the lowest three branches carry 32%. With the bulk crystal's tunnelling, the conductivity within such a grain is 2.18 W/(m K) along a, 2.18 along b and 0.64 along c. Tunnelling isn't calculated again for the mean values without four-phonon scattering, with one isotope of each element and in grains, but is held at 0.77 W/(m K).", "By the fitted force constants, the lowest optical mode at Γ is 88 cm⁻¹, moving the atoms mostly along c, with 47% of its kinetic energy on Ba and 44% on O; and the lowest mode of the waves that double the cell, at q = (0, 0, 3/2), is 38 cm⁻¹, with 54% of its kinetic energy on Ba and 42% on O. Under 40 cm⁻¹ the fit can be off by tens of cm⁻¹, and can hide a weak instability.", "At 600 K its phonons are strongly damped. Heat then also shifts their frequencies, which is left out, and can change the value by a third or more.", "A separate calculation of its harmonic spectrum, by frozen waves, found no imaginary mode at its own wavevectors."]}, "run_times": {"this_property": ["Drawing of randomly displaced supercells: 1 s on 4 vCPUs (AMD EPYC).", "r²SCAN single point, 144 runs: from 7 s (30 atoms, 2×2×2 k-mesh) to 25 s (50 atoms, 6 k-points) on 4 vCPUs (AMD EPYC), summing to 33 min.", "r²SCAN single point, 2 runs (50 atoms, 12 k-points): 9 to 10 s each on 16 vCPUs (AMD EPYC).", "r²SCAN DFPT permittivity and Born charges with their ground state (10 atoms, 162 k-points, further k-points of its own for the field's response): 6 s on 16 vCPUs (AMD EPYC).", "phono3py and FourPhonon, phonon Boltzmann transport with three-phonon scattering and randomly sampled four-phonon processes, after a fit of force constants to given forces (10 atoms, 1,089 three-phonon q-points): 3.2 min on 16 vCPUs (AMD EPYC).", "Together these used 3.2 vCPU-hours."]}}